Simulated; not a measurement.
{"formula": "Hf(SeO3)2", "space_group": "P2_1/c", "property": "surface energy and band edges", "of": {"face": "(0 1 1)", "termination": "O, with Se at 1.00 Å and O at 1.88 Å beneath it as cut"}, "method": {"name": "r²SCAN on a slab, with HSE06 for the band edges that are marked so", "program": "dft", "known_error": "In our tests on ten faces, ionisation energies were on average 0.4 eV off in HSE06 and 0.8 in r²SCAN, and up to 1.1 and 1.7 too low (MgO), and seven faces' affinities 0.3 and 0.4 eV off on average, and up to 0.9 and 1.2; the surface energy is untested."}, "notes": ["The band edges are the crystal's own, and leave out the face's states in the gap.", "The cut isn't flat, but goes round some atoms.", "The cut breaks 3.7 Hf–O (2.05 Å) bonds per nm², for the two new faces together.", "The slab is bare and stoichiometric. A learned potential (PET-OMat) chose its cut and starting positions, from which r²SCAN relaxed it, with its middle held. A reconstruction may have been missed.", "The values leave out spin–orbit coupling.", "The remaining notes are on the crystal's structure and ground state.", "The gap in r²SCAN is typically 20 to 30% too narrow, by our tests."], "structure": {"cell": {"a": 4.967, "b": 8.664, "c": 7.013, "beta": 110.53}, "sites": [["Hf", "2a", 0, 0, 0], ["Se", "4e", 0.351, 0.1337, 0.6651], ["O", "4e", 0.106, 0.0431, 0.7436], ["O", "4e", 0.241, 0.1802, 0.16], ["O", "4e", 0.3576, 0.6428, 0.6167]], "relaxed_in": "r²SCAN", "starting_structure": "a guess, made by putting other elements into another crystal's structure, and relaxing or resizing it with learned potentials", "slab": {"atoms": 54, "thickness_A": 15.7, "surface_cell": {"a": 4.97, "b": 11.16, "gamma": 77.0}}}, "values": {"surface_energy_J_per_m2": 0.63, "ionisation_energy_eV": 8.28, "electron_affinity_eV": 3.61, "ionisation_energy_hse06_eV": 8.94, "electron_affinity_hse06_eV": 3.25, "gap_at_face_eV": 3.28, "filled_surface_states_above_valence_top_eV": 1.26, "empty_surface_states_below_conduction_bottom_eV": 0.12, "tensile_surface_stress_averaged_over_directions_N_per_m": 0.5, "outer_atoms_move_out_from_slab_middle_A": {"O": -0.26}}, "ground_state": {"method": "r²SCAN", "program": "dft", "energy_above_hull_meV_per_atom": 0, "magnetic_order": "none"}, "run_times": {"this_property": ["The learned potential PET-OMat, first guess at the structure, which DFT may not use (18 atoms): 12 s on 4 vCPUs (AMD EPYC).", "The learned potential PET-OMat, screening and relaxations of candidate slabs, 4 runs: from 2.4 min (at most 128 atoms, 1 face) to 12 min (at most 128 atoms, 12 faces) on 16 vCPUs (AMD EPYC), summing to 23 min.", "r²SCAN relaxation in a fixed cell, 8 runs (cell with vacuum): from 31 s (36 atoms, 8 k-points, 6 steps) to 2.9 min (108 atoms, 4 k-points, 9 steps) on 16 vCPUs (Intel Xeon), summing to 9.9 min.", "r²SCAN single point, 11 runs (cell with vacuum): from 17 s (36 atoms, 6 k-points) to 3.0 min (108 atoms, 9 k-points) on 16 vCPUs, summing to 8.9 min.", "r²SCAN single point, 4 runs: from 24 s (18 atoms, 60 k-points) to 78 s (36 atoms, 6 k-points, cell with vacuum) on 4 vCPUs (Intel Xeon), summing to 2.6 min.", "r²SCAN single point with band energies, 4 runs (cell with vacuum): from 40 s (54 atoms, 10 k-points, bands at 22 k-points) to 6.9 min (108 atoms, 9 k-points, bands at 14 k-points) on 16 vCPUs, summing to 13 min.", "r²SCAN single point with band energies, 2 runs (18 atoms, bands at 1 k-point): 16 s (24 k-points) and 22 s (45 k-points) on 4 vCPUs (Intel Xeon).", "HSE06 single point with band energies (18 atoms, 24 k-points, bands at 5 k-points): 33 s on 16 vCPUs (Intel Xeon).", "HSE06 single point, 4 runs (cell with vacuum): from 71 s (36 atoms, 6 k-points) to 4.1 min (72 atoms, 4 k-points) on 16 vCPUs (Intel Xeon), summing to 11 min.", "Together these used 18 vCPU-hours.", "These runs were for 4 cuts of its faces together."]}}